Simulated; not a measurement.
{"formula": "IrAs2", "space_group": "P2_1/c", "property": "relaxed structure and ground state", "method": {"name": "revPBE", "program": "dft", "in_general": "The crystal is relaxed with density functional theory in a plane-wave PAW code, using revPBE, a GGA functional, with spin. DFT starts from a learned potential's guess (PET-MAD or PET-OMat) where that lies near the starting structure, and from the starting structure too where the guess goes far. A few collinear magnetic orders are tried wherever a moment survives, and the relaxation keeps the starting symmetry unless such an order lowers it. All this is at 0 K, for perfectly ordered crystals, without zero-point energy, spin–orbit coupling, a Hubbard U or long-range dispersion forces."}, "structure": {"cell": {"a": 6.159, "b": 6.165, "c": 6.262, "beta": 112.95}, "sites": [["Ir", "4e", 0.2275, 0.0002, 0.2079], ["As", "4e", 0.1613, 0.1296, 0.8157], ["As", "4e", 0.3461, 0.6266, 0.1253]], "relaxed_in": "revPBE", "starting_structure": "a measured one from the Crystallography Open Database", "before_relaxation": {"space_group": "P2_1/c", "cell": {"a": 6.055, "b": 6.072, "c": 6.159, "beta": 113.2}, "sites": [["Ir", "4e", 0.218, 0, 0.207], ["As", "4e", 0.162, 0.134, 0.818], ["As", "4e", 0.349, 0.625, 0.13]]}}, "values": {"volume_Å3_per_atom": 18.25, "density_g_per_cm3": 10.38, "formation_energy_eV_per_atom": -0.414, "band_gap_eV": 0.81, "least_direct_gap_eV": 0.87, "magnetic_order": "none"}, "measured": ["Measured at an unlisted temperature: a = 6.055 Å, b = 6.072 Å, c = 6.159 Å and β = 113.20° (Acta Chemica Scandinavica, 1971; COD 9009907). The relaxed volume is 5.2% larger. In the measured cell, the relaxed fractional coordinates put every atom within 0.06 Å of its measured place."], "notes_on_the_results": {"notes": ["Relaxed IrAs₂: space group P2_1/c, 12 atoms in the primitive cell, 18.25 Å³ per atom, 10.38 g/cm³", "Neighbours: Ir has 6 As at 2.46 to 2.55 Å and 1 Ir at 2.99 Å [IrAs₆ octahedron, angles 81 to 105°]. As1 has 3 Ir (2 at 2.46 and 1 at 2.47 Å) and 1 As at 2.50 Å. As2 has 1 As at 2.50 Å and 3 Ir (1 at 2.53, 1 at 2.54 and 1 at 2.55 Å).", "Formation energy: −0.414 eV per atom, from fcc Ir (space group Fm-3m) and grey As (space group R-3m).", "Magnetism: no moments survive from a start with parallel spins.", "Band gap (revPBE): 0.81 eV, indirect, from the zone-boundary point k = (0.5, 0, 0) to the zone-boundary point k = (0.5, 0.5, −0.5). The least direct gap is 0.87 eV, at a point near k = (0.42, 0.48, −0.54). Here k is in the reciprocal axes of the conventional cell."]}, "run_times": {"this_calculation": ["revPBE single point, 3 runs (12 atoms): from 24 s (48 k-points, spin-polarised) to 40 s (192 k-points) on 4 vCPUs (Intel Xeon), summing to 94 s.", "revPBE relaxation (12 atoms, 96 k-points, 8 steps): 13 s on 16 vCPUs (AMD EPYC).", "revPBE single point with band energies (12 atoms, 5×5×5 k-mesh, bands at 191 k-points): 15 s on 16 vCPUs (AMD EPYC).", "revPBE single point with band energies, 3 runs (12 atoms, 5×5×5 k-mesh): from 23 s (bands at 23 k-points) to 48 s (bands at 71 k-points) on 4 vCPUs (Intel Xeon), summing to 1.7 min.", "Together these used 21 vCPU-minutes."]}}